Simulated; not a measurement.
{"step": "Ti(CH3)2(Cp)* → Ti(CH3)2* + (Cp)*", "abbreviations": {"Cp": "cyclopentadienyl, C5H5"}, "face": "C54-TiSi₂(111)", "about": "Part of a network of reactions for the thermal atomic layer deposition of TiSi2 on itself. The slab was cut from the crystal at rev-vdW-DF2's lattice (a = 4.805, b = 8.267, c = 8.541 Å), and is 6.9 Å thick, with its lowest 42% of atoms held and Si outermost. In rev-vdW-DF2 it had the lowest surface energy of 26 endings of 9 low-index faces that aren't polar, each in its smallest cell, at chemical potentials midway between those of the film's equilibria with its two neighbouring solids. In rev-vdW-DF2's tests of this slab with Cl, CO and an adatom, a finer k-mesh than the energies' moved an energy of adsorption by up to 0.01 eV (1.1%), a wider cell (where the site was the same) by 0.006 eV (0.5%), and more held layers by 0.04 eV (3.5%), where the percentages are of those energies' mean size. The film is taken to be this form of the crystal, though it may grow in another, or be amorphous.", "method": "Plane-wave PAW DFT in our DFT code. rev-vdW-DF2 made the structures and vibrations, from starts that learned potentials proposed, and r²SCAN+rVV10, optB88-vdW and RPBE are single points on those structures. optB88-vdW is close kin to rev-vdW-DF2, so their agreement shows little, and RPBE has no dispersion, so it binds large fragments too weakly. A star marks what is adsorbed. Each fragment is alone in its cell on a clean face, where a film that grows is crowded and rough. Energies are electronic, with no zero-point energy unless they say so. The slab is Ti24Si48, with its lowest 30 atoms held, in a cell of 1.36 nm² by 25 Å, with a dipole correction. Its k-mesh is 2×2 shifted for structures and 3×3 for energies, which are extrapolated from a Gaussian smearing of 0.2 eV. Each energy had a search for lower electronic states. rev-vdW-DF2's also tested for a magnet, and the other methods have spin only where it found one. Wavenumbers are with the slab held still, so by the reduced mass the stretch of a bond to one of its atoms is too low, by up to about half where that atom is much the lighter. Reactants and products are each at their lowest found, and apart, from runs that aren't among those timed here. Atoms count as bonded within 1.22 times the sum of their covalent radii plus 0.1 Å, and hollows of different stacking aren't told apart.", "search": "The learned potential PET-MAD began 64 scans, and refined the lowest. Another learned potential climbed from 32 copies of the lowest tops. DFT tried 3 of the lowest paths, and a lower one may exist. Moves between sites and conformers are taken to be faster than the step. One calculator jumped between all these structures, which is the likely cause of any warning on its trajectory's energy.", "known_errors": ["Against 15 barriers of small molecules on Ru, Rh, Ir and NiAl, derived from measurements (three are those of functionals that match molecular beams, one of them RPBE), the mean absolute error was 0.41 eV (46% of the mean size) in rev-vdW-DF2, 0.50 (55%) in r²SCAN+rVV10, 0.35 (39%) in optB88-vdW and 0.16 (18%) in RPBE. On average rev-vdW-DF2 put the 7 from the gas 0.56 eV (77%) too low, the 5 splittings on the surface 0.29 eV (31%) too low and the 3 recombinations 0.28 eV (22%) too high. In rev-vdW-DF2, 29 differences between them of over 0.2 eV (0.87 on average) were 58% off, and 86% had the right sign. So rev-vdW-DF2 missed our pass mark (0.2 eV and 25%, with differences under 50% off and 85% right in sign). RPBE met it. Trends between faces are barely tested. No measured case had a halogen, a precursor or a large ligand, or was on Mo or a silicide.", "In all 26 whole reactions that were checked against tabulated enthalpies (of metal halides, carbonyls and RuO₄), all four methods put the way from the gaseous precursor to the film too far uphill, by a mean 1.6 to 1.9 eV a molecule (47% to 57% of the mean size). Their spread doesn't show this error, and how it's shared among the steps is unknown.", "A random 162 steps were searched again on PET-MAD alone, about three times as hard and from another seed. In rev-vdW-DF2 its top was over 0.1 eV lower (about 14% of a typical barrier) in 24, and that much higher in 11. Only 10 of the lower ones were converged saddles that lead to the products, and those were at most 0.5 eV lower.", "As a test of the program alone, VASP made r²SCAN+rVV10 single points on the same structures for 1099 steps of smaller fragments without spin. Its barriers differed from our DFT code's by a mean 0.004 eV (0.6% of their mean size), and by at most 0.03."], "outcome": "On the lowest proposed path DFT couldn't converge this step's saddle, so the barrier is only an estimate, which may be too high or too low. The top is no stationary point: DFT relaxed it with its reacting coordinates held where PET-MAD's path was highest, and with springs on any other bond within the adsorbate that was about to part. Its distances from the slab were held too, as a first relaxation slid away from that point or was otherwise unsound. ", "reaction_energy_eV": {"rev-vdW-DF2": 0.45, "r²SCAN+rVV10": 0.51, "optB88-vdW": 0.35, "RPBE": 0.41, "range": "0.16 eV, 37% of their mean size (0.16 eV without RPBE)", "signs": "agree"}, "in_rev-vdW-DF2": {"apart": {"Ti(CH3)2(Cp)*": "Ti to 2 Si and 1 Ti; C to 1 Si", "Ti(CH3)2*": "Ti to 4 Si and 1 Ti; C to 1 Si", "(Cp)*": "C to 1 Ti (×5)"}, "at_the_top": {"bonds_to_the_slab_Å": {"Ti1–Si(s)": [2.52, 2.65], "Ti1–Ti(s)": [2.68], "C2–Si(s)": [2.01]}, "own_bonds_Å": {"Ti1–C2": 2.52, "Ti1–H4": 2.13, "Ti1–C6": 2.17, "Ti1–C10": 2.3, "Ti1–C12": 2.25, "C10–C12": 1.43, "Ti1–C14": 2.61, "C12–C14": 1.43, "C14–C16": 1.41, "C10–C18": 1.41, "C16–C18": 1.42}, "bader_charge_e": -0.12, "bader_charges_e": {"Ti1": 1.4, "C2": -0.67, "C6": -0.39, "C10": -0.15, "C12": -0.23, "C14": -0.13, "C16": -0.08, "C18": -0.09}, "work_function_eV": {"clean": 4.68, "with_it": 4.22}, "d_band_centre_of_the_bonded_atoms_when_clean_eV": 1.13, "largest_move_of_a_slab_atom_Å": 0.43, "wavenumbers_cm-1": "61i 21 55 75 115 119 134 194 205 212 219 235 254 307 382 424 437 522 571 578 603 722 729 745 777 783 821 825 859 892 992 1010 1048 1056 1088 1122 1247 1254 1338 1341 1346 1358 1379 1410 1415 1431 2812 2860 2948 2956 3001 3009 3095 3117 3134 3143 3150"}}, "notes": ["Another path has a saddle in rev-vdW-DF2, at +0.57 eV from this top."], "notes_on_the_results": {"doubts": ["(Cp)* moves an atom of the slab by 1.39 Å, so it doesn't simply lie on the face as that was cut."]}, "run_times": ["a search for a fragment's poses with the learned potential PET-MAD (91 atoms): 803 s on 16 vCPUs (AMD EPYC).", "a search for a step's saddles with the learned potential PET-MAD (91 atoms): 4,566 s on 16 vCPUs (AMD EPYC).", "rev-vdW-DF2 search for a saddle and its ends in our DFT code, with the learned potential PET-MAD choosing the steps, 3 runs (91 atoms): 362 to 2,439 s each on 16 vCPUs (AMD EPYC, Intel Xeon).", "rev-vdW-DF2 relaxation of a slab in our DFT code (72 atoms): 25 s on 16 vCPUs (AMD EPYC).", "rev-vdW-DF2 single point on a slab in our DFT code, with a search for lower electronic states, 3 runs (72 to 91 atoms): 14 to 272 s each on 16 vCPUs (AMD EPYC).", "r²SCAN+rVV10 single point on a slab in our DFT code, with a search for lower electronic states, 2 runs (72 to 91 atoms): 85 to 125 s each on 16 vCPUs (AMD EPYC).", "optB88-vdW single point on a slab in our DFT code, with a search for lower electronic states, 2 runs (72 to 91 atoms): 27 to 46 s each on 16 vCPUs (AMD EPYC).", "RPBE single point on a slab in our DFT code, with a search for lower electronic states, 2 runs (72 to 91 atoms): 19 to 32 s each on 16 vCPUs (AMD EPYC).", "searches for saddles and their ends with a learned potential, and not DFT (91 atoms): 39 s on one shared H100.", "rev-vdW-DF2 relaxation of a held top in our DFT code, with the learned potential PET-MAD choosing the steps (91 atoms): 161 s on 16 vCPUs (AMD EPYC).", "rev-vdW-DF2 force constants of an adsorbate by finite differences in our DFT code, 4 runs (91 atoms): 344 to 828 s each on 16 vCPUs (AMD EPYC, Intel Xeon)."]}